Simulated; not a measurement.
{"formula": "Nb4AlC2", "space_group": "Cmcm", "property": "Bader charges", "method": {"name": "r²SCAN, with Bader's analysis of the density", "program": "our DFT code", "known_error": "In our tests on over 100 crystals, our DFT code's and VASP's mean charges of an element differed by 0.01 e in the median, and by about 0.3 e at most, in perchlorates, where our DFT code's match a calculation with all the electrons."}, "notes": ["Sites are numbered by element in the order of the structure's list, and are given only where an element's atoms differ by 0.05 e or more.", "A Bader charge is not an oxidation state: in a salt it's usually smaller, and in an alloy it also counts how the atoms share the space.", "Our own script averages the atoms' charges, and gives any maximum of the density on a bond between two like atoms of a non-metal or metalloid to those atoms.", "Electrons between the atoms, as in an electride, count as an atom's unless the density has a maximum there."], "structure": {"cell": {"a": 3.286, "b": 10.588, "c": 11.298}, "sites": [["Nb", "4a", 0, 0, 0], ["Nb", "4c", 0, 0.4147, 0.25], ["Nb", "8f", 0, 0.2628, 0.6071], ["Al", "4c", 0, 0.1069, 0.25], ["C", "8f", 0, 0.3638, 0.0608]], "relaxed_in": "r²SCAN", "starting_structure": "a calculated one from the Alexandria database"}, "values": {"mean_charges_e": {"Nb": 1.0, "Al": -0.25, "C": -1.88}, "charges_of_unlike_sites_e": {"Nb1": 1.39, "Nb2": 0.55, "Nb3": 1.03}, "mean_basin_volumes_Å3": {"Nb": 14.8, "Al": 15.5, "C": 11.8}}, "ground_state": {"method": "r²SCAN", "program": "our DFT code", "energy_above_hull_meV_per_atom": 46, "magnetic_order": "none"}, "run_times": {"this_property": ["Our DFT code, r²SCAN single point with Bader charges (14 atoms, 450 k-points): 13 s on 16 vCPUs (AMD EPYC)."]}}